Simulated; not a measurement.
{"formula": "Sb4Se3S3", "space_group": "Pmc2_1", "property": "point defect", "of": {"defect": "S on Se's site", "site": ["Se", "2a", 0, 0.3815, 0.5285]}, "method": {"name": "r²SCAN+rVV10 supercell at one k-point, searched from several starting structures in PBEsol, corrected for its size, and set against HSE06's band edges", "program": "VASP 6.6.1, with our DFT code for the band edges and the permittivity, and pydefect 0.10.1 for the correction", "known_error": "This sort of defect wasn't checked systematically, but donors' levels deeper than 0.1 eV were 0.4 eV from measured ones on average, and anion vacancies' 0.6 eV; formation energies were 0.5 eV off for Schottky and Frenkel pairs, nearly all in halides, and a like calculation of neutral oxygen vacancies was 0.8 eV off."}, "notes": ["Charges from +2 to −2 were calculated, in a supercell of 60 atoms whose images lie 11.4 Å apart. There, at one mean-value k-point, away from Γ, VASP relaxed 21 defect structures with PBEsol, and then, with r²SCAN+rVV10, the best at each charge that the defect held. A relaxation stops, often at its first step in the second functional, once it is predicted to gain under 4 meV more in the first or 8 meV in the second, and that gain is counted. One that runs out of steps may have up to 50 meV left. The size correction (after Kumagai and Oba) uses a static permittivity of 12 to 130 by axis. Of three sites it is on the one that is lowest at a charge of 0, by 0.01 and 0.03 eV in PBEsol. Its other charges were started only there, and on another site its levels may differ.", "An electron that might trap itself beside it wasn't sought. Only the nearest neighbours are listed, so longer bonds may be left out.", "The remaining notes are on the crystal's structure and ground state.", "Without spin–orbit coupling, a narrow gap in r²SCAN+rVV10 of a compound of Sb, Te, Hg or Tl can be too wide as well as too narrow."], "caution": "Some of these results are doubtful; see the notes after them.", "values": {"host_band_gap_eV": 1.49, "stable_charges": [0, -2], "further_charges_may_be_stable": true, "transition_levels": [{"charges": "0/-2", "above_valence_band_eV": 1.32, "below_conduction_band_eV": 0.17}], "formation_energy_with_fermi_level_at_valence_band_top_eV": {"0": 0.01, "-2": 2.65}, "formation_energy_with_fermi_level_in_mid_gap_eV": 0.01, "growth_for_these_energies": {"favours_the_defect": "most", "chemical_potentials_from_elements_at_0_K_eV": {"S": -0.05, "Se": 0.0}, "in_equilibrium_with": ["the phases into which the crystal would decompose, in its place", "solid Sb₂S₃ from the Materials Project", "solid Sb₂Se₃ from the Materials Project"]}}, "structure": {"cell": {"a": 3.913, "b": 11.407, "c": 11.611}, "sites": [["Sb", "2a", 0, 0.0885, 0], ["Sb", "2a", 0, 0.2937, 0.3222], ["Sb", "2b", 0.5, 0.2098, 0.6225], ["Sb", "2b", 0.5, 0.4212, 0.9395], ["Se", "2a", 0, 0.049, 0.6869], ["Se", "2a", 0, 0.3815, 0.5285], ["Se", "2b", 0.5, 0.1233, 0.4152], ["S", "2a", 0, 0.3099, 0.8472], ["S", "2b", 0.5, 0.1968, 0.0932], ["S", "2b", 0.5, 0.4454, 0.2651]], "relaxed_in": "r²SCAN+rVV10", "starting_structure": "a calculated one from the Materials Project"}, "ground_state": {"method": "r²SCAN+rVV10", "program": "our DFT code", "energy_above_hull_meV_per_atom": 7, "magnetic_order": "none"}, "notes_on_the_results": {"notes": ["Aligned by the mean electrostatic potential, HSE06's valence-band top lies 0.21 eV below r²SCAN+rVV10's, and its conduction-band bottom 0.15 eV above r²SCAN+rVV10's, whose gap is 1.13 eV with the supercell's settings. These values leave out spin–orbit coupling, which narrows the ground state's gap by 0.05 eV. Unless it is said below, a deep level stays put while those edges move, so its depth changes by that edge's shift.", "The level (0/−2) is where those two charges cross, but the charge −1 may be stable between them, since its hole might trap itself in so polar a crystal, and no distortion that would trap it was calculated. The charge of 0 may not be stable at all, since the state at a charge of −1 may lie lower.", "At a charge of 0, it has 5 Sb at 2.46 to 3.18 Å, where Se had 5 Sb at 2.60 to 3.16 Å. At a charge of +2, it has 5 Sb at 2.46 to 3.29 Å, where Se had 5 Sb at 2.60 to 3.16 Å, and one S atom has moved 0.9 Å off its site, and two S have formed a bond of 2.09 Å. At a charge of −2, it has 3 Sb at 2.46 to 2.92 Å, where Se had 5 Sb at 2.60 to 3.16 Å (of which 2 Sb are now 3.22 to 3.25 Å away), and 2 Sb atoms have moved 0.8 to 0.9 Å off their sites.", "These energies put the crystal 7 meV per atom above its competing phases of other formulas, which is within the functional's error, so it is taken as level with them, which narrows the chemical potentials' range or fixes them.", "At a charge of −2 at least one starting structure didn't settle, or rearranged the whole cell, and is left out.", "These further numbers aren't settled. With a calculated band mass of 11 free-electron masses, a hydrogen-like model would bind the hole at a charge of −1 by roughly 0.19 eV, though it doesn't hold for so tight an orbit.", "At a charge of +2, but for the move of the valence-band top to HSE06's, holes are bound hardly more deeply than in the perfect crystal, if at all, and may lie on the host. So that charge isn't counted. Whether a charge more positive than 0 is stable isn't known, since that turns on an energy that this method can't give.", "These numbers aren't settled, and are only for information. With the Fermi level at the valence-band top, the formation energy came out at −0.23 eV at a charge of +2. Counted from the valence-band top, the runs put the level (+2/0) at 0.12 eV.", "With the Fermi level less than 0.17 eV below the conduction-band bottom its energy is below zero, so it would form until it had pushed the Fermi level back."]}, "run_times": {"this_property": ["Our DFT code, r²SCAN single point, 2 runs (20 atoms): 11 s (20 k-points) and 1.7 min (90 k-points) on 4 vCPUs.", "Our DFT code, r²SCAN single point with band energies, 3 runs (20 atoms): from 8 s (48 k-points, bands at 4 k-points) to 37 s (20 k-points, bands at 60 k-points) on 16 vCPUs, summing to 73 s.", "Our DFT code, r²SCAN single point with band energies (20 atoms, 20 k-points, bands at 13 k-points): 23 s on 4 vCPUs (AMD EPYC 9R45).", "Our DFT code, HSE06 single point with band energies (20 atoms, 32 k-points, bands at 2 k-points): 2.9 min on 32 vCPUs (AMD EPYC).", "Our DFT code, r²SCAN DFPT Γ-point phonons, permittivity and Born charges with their ground state (20 atoms, 40 k-points, 160-point k-mesh for the density and further k-points of its own for the field's response): 13 s on one H100 GPU.", "Our DFT code, r²SCAN DFPT Γ-point phonons with their ground state (20 atoms, 162 k-points): 4.8 min on 16 vCPUs (AMD EPYC).", "pydefect, finite-size charge corrections, 16 runs: 2 to 3 s each on 4 vCPUs (Intel Xeon), summing to 36 s.", "Its runs, timed or not, include those on the perfect crystal, and any on an element, but not those behind its hull of competing phases."]}}